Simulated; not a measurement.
{"formula": "Ti5Te", "space_group": "P-62m", "property": "plasma frequency and Fermi velocity", "method": {"name": "r²SCAN", "program": "The DFT code and BoltzTraP2 26.3.1", "known_error": "In our tests on 28 metals, its plasma frequencies missed the measured ones by 13% in the median and were mostly too high, most of all in the magnets Fe and FeSn, at 1.7 and 2.6 times the measured."}, "notes": ["BoltzTraP2 interpolated the bands from 168 irreducible k-points. The sums over the Fermi surface are at 300 K, without spin–orbit coupling. The plasma frequency is Drude's, unscreened. All electrons are taken to have one mean free path λ, which isn't calculated. Correlations that make electrons heavier are left out.", "These are the figures of the magnetic order that is given, and can change much with that order."], "caution": "The crystal's structure or ground state is in some doubt; see the notes after the results.", "structure": {"cell": {"a": 5.057, "c": 4.768}, "sites": [["Ti", "2c", "1/3", "2/3", 0], ["Ti", "3g", 0.3212, 0, 0.5], ["Te", "1a", 0, 0, 0]], "relaxed_in": "r²SCAN", "starting_structure": "a calculated one from the Open Quantum Materials Database"}, "values": {"plasma_frequency_eV": 2.87, "rms_fermi_velocity_1e5_m_per_s": 2.38, "resistivity_times_mean_free_path_1e-16_ohm_m2": 15.4, "lowest_plasma_frequency_eV": 2.68, "highest_plasma_frequency_eV": 3.21, "resistivity_times_mean_free_path_along_best_axis_1e-16_ohm_m2": 11.0, "resistivity_times_mean_free_path_along_worst_axis_1e-16_ohm_m2": 19.1, "spin_polarisation_of_current_percent": -7}, "ground_state": {"method": "r²SCAN", "program": "dft", "energy_above_hull_meV_per_atom": 151, "magnetic_order": "ferrimagnetic", "kind_of_order_is_decided_in_this_method": false}, "notes_on_the_results": {"notes": ["The plasma frequency is 2.68 eV in the ab plane and 3.21 along c, with a root mean square of 2.87.", "The resistivity times λ is 19.1 × 10⁻¹⁶ Ω m² in the ab plane and 11.0 along c, with a harmonic mean of 15.4.", "The mean plasma frequency is 1.95 eV for the majority spin and 2.10 eV for the minority spin, which add in squares. In these sums the two spins have 0.49 and 0.48 states per eV and atom, with root-mean-square velocities of 2.28 and 2.48 × 10⁵ m/s. With one relaxation time, the current's spin polarisation is 7%, in favour of the minority spin.", "The remaining notes are on the crystal's structure and ground state.", "The magnetic order is undecided, since the lowest states are too close to rank with confidence. DFT often gives a metal weak moments that the real one lacks, so this one's may not be real."]}, "run_times": {"this_property": ["r²SCAN single point with band energies (6 atoms, 1,100 k-points, bands at 72 k-points, spin-polarised): 31 s on 4 vCPUs (AMD EPYC).", "r²SCAN single point with band energies, 2 runs (6 atoms, 1,100 k-points, spin-polarised): 21 s (bands at 168 k-points) and 27 s (bands at 320 k-points) on 16 vCPUs (AMD EPYC).", "BoltzTraP2, band interpolation and Boltzmann transport, 2 runs (6 atoms, 12 bands): 9 s (72 irreducible k-points) and 10 s (168 irreducible k-points) on 4 vCPUs (AMD EPYC).", "Together these used 16 vCPU-minutes."]}}